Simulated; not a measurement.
{"formula": "LiTcBr6", "space_group": "C2/m", "property": "relaxed structure and formation energy", "method": {"name": "r²SCAN+rVV10", "program": "dft", "known_error": "On layered crystals in our tests, it missed measured formation enthalpies by 0.08 eV per atom and volumes by 1.9% on average. Its competing phases and elements may have used any of our builds. Put on one zero, their energies agreed within 0.13 meV per atom in nine of ten, but about one magnetic run in fifty ended in another state."}, "notes": ["The hull is built from a list of measured and predicted phases of these elements, in the same method. Most of those were relaxed by a learned potential and then loosely by DFT, which in a few left the potential's cell as it was.", "In our tests the cohesive energies of 22 transition metals missed by 0.4 eV per atom on average, and a compound carries its elements' errors in proportion.", "The density takes Tc's mass number as 98.", "The states at the Fermi level are averaged over about 0.1 eV.", "A label such as Br1 counts that element's sites, in the structure's order.", "The formation energy is relative to bcc Li, hcp Tc and solid Br₂.", "Our list of phases has no other structure of this formula, so none was compared.", "Technetium has no stable isotope, so this crystal is radioactive.", "Without a U, r²SCAN+rVV10 can turn an insulating oxide or halide with moments into a metal.", "r²SCAN+rVV10 can give a metal moments that are too large, or that the real one lacks, and can choose the wrong order."], "values": {"formation_energy_eV_per_atom": -0.719, "energy_above_hull_meV_per_atom": 87, "cohesive_energy_eV_per_atom": 2.86, "band_gap_eV": 0.0, "states_at_fermi_level_per_eV_per_atom": 0.52, "unenhanced_sommerfeld_coefficient_mJ_per_K2_per_mol_of_atoms": 1.22, "density_g_per_cm3": 4.55, "volume_Å3_per_atom": 26.67, "magnetic_order": "ferromagnetic", "kind_of_order_is_decided_in_this_method": true, "net_moment_μB_per_formula_unit": 2.0, "dimensions_of_bonding": 2, "is_polar": false, "nearest_neighbours_Å": {"Tc–Br": 2.47, "Li–Br": 2.58}, "neighbours": {"Li": "6 Br (4 at 2.58 and 2 at 2.86 Å) [LiBr₆ octahedron, uneven bonds]", "Tc": "6 Br (2 at 2.47 and 4 at 2.50 Å) [TcBr₆ octahedron]", "Br1": "1 Tc at 2.47 Å and 1 Li at 2.86 Å", "Br2": "1 Tc at 2.50 Å and 1 Li at 2.58 Å"}, "shortest_distances_of_other_pairs_Å": {"Li–Tc": 3.61}, "lowest_mixture_of_other_formulas": [{"formula": "Li2TcBr6", "space_group": "R-3", "share_of_atoms": 0.562, "formation_energy_eV_per_atom": -1.119, "structure_is_from": "our own calculations"}, {"formula": "TcBr4", "space_group": "Pbca", "share_of_atoms": 0.312, "formation_energy_eV_per_atom": -0.566, "structure_is_from": "the Materials Project"}, {"formula": "Br2", "share_of_atoms": 0.125}], "energy_above_that_mixture_meV_per_atom": 87}, "structure": {"cell": {"a": 6.531, "b": 11.072, "c": 6.357, "beta": 111.81}, "sites": [["Li", "2a", 0, 0, 0], ["Tc", "2d", 0, 0.5, 0.5], ["Br", "4i", 0.2699, 0, 0.7334], ["Br", "8j", 0.2381, 0.339, 0.7462]], "relaxed_in": "r²SCAN+rVV10", "before_relaxation": {"source": "a calculated one from the Alexandria database", "space_group": "C2/m", "cell": {"a": 6.833, "b": 12.1, "c": 6.553, "beta": 113.29}, "sites": [["Li", "2a", 0, 0, 0], ["Tc", "2d", 0, 0.5, 0.5], ["Br", "4i", 0.2995, 0, 0.7431], ["Br", "8j", 0.2433, 0.3525, 0.7388]]}}, "notes_on_the_results": {"notes": ["DFT reaches this structure both by itself and after a learned potential has taken the relaxation's first steps. No distortion of lower symmetry was looked for, except any that an order of spins or orbitals brings, so the crystal may be unstable against one.", "Through its 6 Br, Li shares edges with 2 Tc, and corners with 2 Tc. Through its 6 Br, Tc shares edges with 2 Li, and corners with 2 Li.", "The strongest bonds, judged by their lengths, form layers, and the shortest contact between those is Br–Br at 3.73 Å."]}, "run_times": {"relaxation_and_ground_state": ["The learned potential PET-MAD, first guess at the structure, which DFT may not use (8 atoms): 15 s on 4 vCPUs (AMD EPYC).", "r²SCAN+rVV10 single point, 9 runs (8 atoms): from 9 s (100 k-points, light settings) to 18 s (36 k-points, spin-polarised) on 4 vCPUs (Intel Xeon), summing to 2.1 min.", "r²SCAN+rVV10 single point, 11 runs (spin-polarised, light settings): from 6 s (8 atoms, 128 k-points) to 15 s (16 atoms, 48 k-points) on 16 vCPUs (Intel Xeon), summing to 1.9 min.", "r²SCAN+rVV10 relaxation, 6 runs (spin-polarised): from 7 s (8 atoms, 80 k-points, 2 steps) to 3.0 min (32 atoms, 128 k-points, 5 steps) on 16 vCPUs (Intel Xeon), summing to 5.9 min.", "r²SCAN+rVV10 single point with band energies, 2 runs (8 atoms, 8×8×8 k-mesh, spin-polarised): 29 s (bands at 23 k-points) and 38 s (bands at 306 k-points) on 16 vCPUs (Intel Xeon).", "Together these used 2.5 vCPU-hours."]}}